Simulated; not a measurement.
{"formula": "TiCo3", "space_group": "P6_3/mmc", "property": "Bader charges", "method": {"name": "r²SCAN, with Bader's analysis of the density", "program": "our DFT code", "known_error": "In our tests on over 100 crystals, our DFT code's and VASP's mean charges of an element differed by 0.01 e in the median, and by about 0.3 e at most, in perchlorates, where our DFT code's match a calculation with all the electrons."}, "notes": ["A Bader charge is not an oxidation state: in a salt it's usually smaller, and in an alloy it also counts how the atoms share the space.", "Our own script averages the atoms' charges, and gives any maximum of the density on a bond between two like atoms of a non-metal or metalloid to those atoms.", "Electrons between the atoms, as in an electride, count as an atom's unless the density has a maximum there.", "The remaining notes are on the crystal's structure and ground state.", "r²SCAN puts the magnetic metals Cr, Fe and Co too low in energy beside many of their compounds, so one that has been made can seem unstable, most of all where that element is among its competing phases.", "r²SCAN can give a metal moments that are too large, or that the real one lacks, and can choose the wrong order."], "caution": "The crystal's structure or ground state is in some doubt; see the notes after the results.", "values": {"mean_charges_e": {"Ti": 1.38, "Co": -0.46}, "mean_basin_volumes_Å3": {"Ti": 9.0, "Co": 12.5}}, "structure": {"cell": {"a": 5.036, "c": 4.24}, "sites": [["Ti", "2c", "1/3", "2/3", 0.25], ["Co", "6h", 0.8382, 0.6764, 0.25]], "relaxed_in": "r²SCAN", "starting_structure": "a calculated one from the Open Quantum Materials Database"}, "ground_state": {"method": "r²SCAN", "program": "our DFT code", "energy_above_hull_meV_per_atom": 97, "magnetic_order": "ferrimagnetic"}, "notes_on_the_results": {"notes": ["The remaining notes are on the crystal's structure and ground state.", "Another structure of this formula, a measured one (COD 1523987) in space group Pm-3m, lies 53 meV per atom below the crystal."]}, "run_times": {"this_property": ["Our DFT code, r²SCAN single point with Bader charges (8 atoms, 1,200 k-points, spin-polarised): 74 s on 4 vCPUs (Intel Xeon)."]}}